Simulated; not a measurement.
{"formula": "Ba(OH)2·H2O", "space_group": "Pmc2_1", "property": "Raman spectrum", "method": {"name": "harmonic modes at Γ, from force constants by displacements in r²SCAN+rVV10, and Born charges and Raman tensors by perturbation theory in r²SCAN, with Placzek's formula for a powder's areas at 532 nm and 300 K, off resonance", "program": "The DFT code, with our own scripts for the modes, their symmetries and their areas", "known_error": "In our tests on 40 insulators, half of 110 measured Raman lines were met within 1.4%, and nine in ten within 7%; the line of largest area was the one that is measured strongest in 8 of 10 crystals (whose spectra we took from memory), and no efficiency was set against a measured one."}, "notes": ["Strongest means of largest area. Widths aren't calculated, and a narrow line may stand taller.", "Only a few kinds of bond are examined in naming a mode's motion, so it may also stretch others.", "Polar modes are given at their transverse frequencies, with only the Raman area that is scattered within about 15 cm⁻¹ of those. Their longitudinal and oblique waves scatter at other frequencies, and are left out of the lines, the total and the shares.", "The remaining notes are on the crystal's structure and ground state.", "The gap in r²SCAN+rVV10 is typically 20 to 30% too narrow, by our tests."], "caution": "Some of these results are doubtful; see the notes after them.", "values": {"lines_allowed_by_symmetry": 45, "strongest_line_cm-1": 3719, "strongest_line_percent_of_area": 17, "strongest_line_efficiency_1e-9_per_cm_per_sr": 38, "total_efficiency_1e-9_per_cm_per_sr": 220, "lines": [{"frequency_cm-1": 72, "symmetry": "A2", "area_percent_of_strongest": 8, "kinetic_energy_and_motion": "Ba 95%"}, {"frequency_cm-1": 82, "symmetry": "A1", "area_percent_of_strongest": 6, "kinetic_energy_and_motion": "Ba 82%, O 16%"}, {"frequency_cm-1": 110, "symmetry": "B2", "area_percent_of_strongest": "<1", "kinetic_energy_and_motion": "O 72%, Ba 24%"}, {"frequency_cm-1": 129, "symmetry": "B2", "area_percent_of_strongest": "<1", "kinetic_energy_and_motion": "Ba 71%, O 27%"}, {"frequency_cm-1": 140, "symmetry": "B1", "area_percent_of_strongest": 2, "kinetic_energy_and_motion": "O 72%, Ba 21%"}, {"frequency_cm-1": 143, "symmetry": "A1", "area_percent_of_strongest": 5, "kinetic_energy_and_motion": "O 72%, Ba 20%"}, {"frequency_cm-1": 152, "symmetry": "A2", "area_percent_of_strongest": 23, "kinetic_energy_and_motion": "O 87%; shifts H₂O groups"}, {"frequency_cm-1": 168, "symmetry": "A1", "area_percent_of_strongest": "<1", "kinetic_energy_and_motion": "O 86%; shifts H₂O groups"}, {"frequency_cm-1": 180, "symmetry": "B2", "area_percent_of_strongest": 5, "kinetic_energy_and_motion": "O 84%; shifts H₂O groups"}, {"frequency_cm-1": 195, "symmetry": "B2", "area_percent_of_strongest": 2, "kinetic_energy_and_motion": "O 79%, Ba 18%; shifts OH groups"}, {"frequency_cm-1": 201, "symmetry": "A1", "area_percent_of_strongest": 20, "kinetic_energy_and_motion": "O 90%; shifts OH groups"}, {"frequency_cm-1": 211, "symmetry": "B1", "area_percent_of_strongest": "<1", "kinetic_energy_and_motion": "O 93%; shifts OH groups"}, {"frequency_cm-1": 218, "symmetry": "A2", "area_percent_of_strongest": 10, "kinetic_energy_and_motion": "O 98%; shifts OH groups"}, {"frequency_cm-1": 218, "symmetry": "A1", "area_percent_of_strongest": 1, "kinetic_energy_and_motion": "O 92%; shifts OH groups"}, {"frequency_cm-1": 229, "symmetry": "A1", "area_percent_of_strongest": 12, "kinetic_energy_and_motion": "O 92%; shifts OH groups"}, {"frequency_cm-1": 257, "symmetry": "B2", "area_percent_of_strongest": 4, "kinetic_energy_and_motion": "O 91%; shifts OH groups"}, {"frequency_cm-1": 277, "symmetry": "A2", "area_percent_of_strongest": "<1", "kinetic_energy_and_motion": "O 94%; shifts OH groups"}, {"frequency_cm-1": 283, "symmetry": "B1", "area_percent_of_strongest": 2, "kinetic_energy_and_motion": "O 90%; shifts OH groups"}, {"frequency_cm-1": 305, "symmetry": "B2", "area_percent_of_strongest": 2, "kinetic_energy_and_motion": "O 90%; shifts OH groups"}, {"frequency_cm-1": 360, "symmetry": "A1", "area_percent_of_strongest": 1, "kinetic_energy_and_motion": "O 93%"}, {"frequency_cm-1": 378, "symmetry": "B2", "area_percent_of_strongest": "<1", "kinetic_energy_and_motion": "O 89%; shifts OH groups"}, {"frequency_cm-1": 478, "symmetry": "A2", "area_percent_of_strongest": 5, "kinetic_energy_and_motion": "H 98%; turns OH groups"}, {"frequency_cm-1": 530, "symmetry": "A1", "area_percent_of_strongest": 2, "kinetic_energy_and_motion": "H 96%; turns OH groups"}, {"frequency_cm-1": 532, "symmetry": "B1", "area_percent_of_strongest": 2, "kinetic_energy_and_motion": "H 95%; turns OH groups"}, {"frequency_cm-1": 541, "symmetry": "B2", "area_percent_of_strongest": 2, "kinetic_energy_and_motion": "H 87%; turns OH groups"}, {"frequency_cm-1": 603, "symmetry": "A2", "area_percent_of_strongest": 2, "kinetic_energy_and_motion": "H 98%; turns OH groups"}, {"frequency_cm-1": 615, "symmetry": "B1", "area_percent_of_strongest": "<1", "kinetic_energy_and_motion": "H 97%; turns OH groups"}, {"frequency_cm-1": 718, "symmetry": "B2", "area_percent_of_strongest": 2, "kinetic_energy_and_motion": "H 97%; turns OH groups"}, {"frequency_cm-1": 765, "symmetry": "A1", "area_percent_of_strongest": 6, "kinetic_energy_and_motion": "H 97%; turns OH groups"}, {"frequency_cm-1": 804, "symmetry": "B1", "area_percent_of_strongest": "<1", "kinetic_energy_and_motion": "H 97%; turns H₂O groups"}, {"frequency_cm-1": 819, "symmetry": "A2", "area_percent_of_strongest": 1, "kinetic_energy_and_motion": "H 97%; turns H₂O groups"}, {"frequency_cm-1": 989, "symmetry": "B1", "area_percent_of_strongest": "<1", "kinetic_energy_and_motion": "H 100%; turns H₂O groups"}, {"frequency_cm-1": 1057, "symmetry": "A2", "area_percent_of_strongest": "<1", "kinetic_energy_and_motion": "H 99%; turns H₂O groups"}, {"frequency_cm-1": 1063, "symmetry": "B2", "area_percent_of_strongest": 9, "kinetic_energy_and_motion": "H 95%; turns H₂O groups"}, {"frequency_cm-1": 1067, "symmetry": "A1", "area_percent_of_strongest": 14, "kinetic_energy_and_motion": "H 95%; turns H₂O groups"}, {"frequency_cm-1": 1736, "symmetry": "B2", "area_percent_of_strongest": 3, "kinetic_energy_and_motion": "H 94%; bends H₂O groups"}, {"frequency_cm-1": 1737, "symmetry": "A1", "area_percent_of_strongest": 8, "kinetic_energy_and_motion": "H 94%; bends H₂O groups"}, {"frequency_cm-1": 2851, "symmetry": "A2", "area_percent_of_strongest": 98, "kinetic_energy_and_motion": "H 91%; stretches O–H antisymmetrically"}, {"frequency_cm-1": 2852, "symmetry": "B1", "area_percent_of_strongest": 21, "kinetic_energy_and_motion": "H 91%; stretches O–H antisymmetrically"}, {"frequency_cm-1": 3023, "symmetry": "A1", "area_percent_of_strongest": 95, "kinetic_energy_and_motion": "H 96%; stretches O–H symmetrically"}, {"frequency_cm-1": 3047, "symmetry": "B2", "area_percent_of_strongest": 16, "kinetic_energy_and_motion": "H 96%; stretches O–H symmetrically"}, {"frequency_cm-1": 3718, "symmetry": "B2", "area_percent_of_strongest": 31, "kinetic_energy_and_motion": "H 94%; stretches O–H"}, {"frequency_cm-1": 3719, "symmetry": "A1", "area_percent_of_strongest": 100, "kinetic_energy_and_motion": "H 94%; stretches O–H"}, {"frequency_cm-1": 3754, "symmetry": "A1", "area_percent_of_strongest": 71, "kinetic_energy_and_motion": "H 94%; stretches O–H"}, {"frequency_cm-1": 3761, "symmetry": "B2", "area_percent_of_strongest": "<1", "kinetic_energy_and_motion": "H 94%; stretches O–H"}], "optical_modes_by_where_symmetry_allows_them": {"Raman": "9A2", "Raman and infrared": "14A1 + 8B1 + 14B2"}, "mean_electronic_permittivity": 2.73}, "structure": {"cell": {"a": 3.914, "b": 6.259, "c": 6.77}, "sites": [["Ba", "2a", 0, 0.1503, 0], ["O", "2a", 0, 0.2925, 0.3934], ["O", "2b", 0.5, 0.0613, 0.7176], ["O", "2b", 0.5, 0.4717, 0.0336], ["H", "2b", 0.5, 0.1916, 0.6407], ["H", "2b", 0.5, 0.4843, 0.1759], ["H", "4c", 0.2004, 0.3732, 0.448]], "relaxed_in": "r²SCAN+rVV10", "starting_structure": "a calculated one from the Materials Project"}, "ground_state": {"method": "r²SCAN+rVV10", "program": "dft", "energy_above_hull_meV_per_atom": 0, "magnetic_order": "none"}, "notes_on_the_results": {"notes": ["The line at 2851 cm⁻¹ is 98% as strong as the strongest, so a small error could make them change places.", "A spectrum might not resolve the strongest and the line at 3717.6 cm⁻¹. As one line, they would have an efficiency of 49.6 × 10⁻⁹ per cm and steradian, but only vibrations that symmetry makes equal count as one line here.", "In the vibration at 3719 cm⁻¹, with the largest move of an atom taken as 0.1 Å, the first-order changes of length include 0.00 to +0.11 Å for O–H (0.97 to 1.00 Å long, and changing most at 0.97).", "For the three strongest lines, the sites with at least 15% of the kinetic energy are: H1 (94%) in the A1 line at 3719 cm⁻¹; H3 (91%) in the A2 line at 2851 cm⁻¹; H3 (96%) in the A1 line at 3023 cm⁻¹. An element's sites are numbered in the structure's order.", "A separate calculation of its harmonic spectrum, by frozen waves, found no imaginary mode at its own wavevectors."]}, "run_times": {"this_property": ["r²SCAN+rVV10 finite-difference Γ-point phonons with their ground state (16 atoms, 54 k-points): 59 s on 16 vCPUs (AMD EPYC).", "r²SCAN DFPT permittivity and Born charges with their ground state (16 atoms, 54 k-points, further k-points of its own for the field's response): 10 s on 16 vCPUs (AMD EPYC).", "r²SCAN DFPT Raman tensors and χ⁽²⁾ with their ground state (16 atoms, 36 k-points, 96-point k-mesh for the density and further k-points of its own for the field's response): 20 s on 16 vCPUs (AMD EPYC).", "Together these used 24 vCPU-minutes."]}}